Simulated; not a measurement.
{"formula": "MgS2O7", "space_group": "P-1", "property": "quasiparticle band gap", "method": {"name": "G₀W₀ from r²SCAN, without phonons or spin–orbit coupling", "program": "dft", "known_error": "In our tests on 11 crystals to which it gave over 7 eV, G₀W₀ from r²SCAN missed the measured band gap by 0.45 eV on average and by up to 0.9, and was too wide in all five oxides and too narrow in three of four fluorides."}, "notes": ["Excitons absorb light below this gap: by some tens of meV in a covalent semiconductor, by up to several tenths of an eV in an oxide, and by 1 to 4 eV where molecular ions or separate groups, such as NO₂⁻ or VO₄³⁻, hold them.", "The DFT code gives the quasiparticle levels, and our own scripts extrapolate them in plane waves and k-points and interpolate them onto a denser mesh of k-points.", "Coordinates of k are in the reciprocal axes of the conventional cell."], "caution": "Some of these results are doubtful; see the notes after them.", "values": {"band_gap_eV": 10.11, "gap_type": "direct, or nearly so", "valence_top_at": "Γ", "conduction_bottom_at": "Γ", "least_direct_gap_eV": 10.11, "numerical_error_eV": 0.08, "quasiparticle_weight_at_valence_top": 0.82, "quasiparticle_weight_at_conduction_bottom": 0.87, "gap_between_the_same_states_in_r²SCAN_eV": 6.62, "gap_between_the_same_states_with_bare_exchange_eV": 17.1}, "structure": {"cell": {"a": 4.912, "b": 6.978, "c": 8.241, "alpha": 92.39, "beta": 94.72, "gamma": 105.92}, "sites": [["Mg", "1a", 0, 0, 0], ["Mg", "1h", 0.5, 0.5, 0.5], ["S", "2i", 0.0032, 0.6427, 0.2661], ["S", "2i", 0.3689, 0.7506, 0.811], ["O", "2i", 0.0885, 0.8072, 0.1643], ["O", "2i", 0.1597, 0.3208, 0.6034], ["O", "2i", 0.159, 0.8596, 0.8199], ["O", "2i", 0.2175, 0.5245, 0.8624], ["O", "2i", 0.2308, 0.5571, 0.3155], ["O", "2i", 0.3969, 0.1894, 0.0633], ["O", "2i", 0.4464, 0.7294, 0.6469]], "relaxed_in": "r²SCAN", "starting_structure": "a calculated one from the Materials Project"}, "ground_state": {"method": "r²SCAN", "program": "dft", "energy_above_hull_meV_per_atom": 0, "band_gap_eV": 6.62, "magnetic_order": "none"}, "notes_on_the_results": {"notes": ["Other k-points, in another valley or along a flat band, lie so near an edge in energy that whether the gap is direct is too close to tell. Taken at face value, the valence band is 0.01 eV lower at the zone-boundary point k = (0, 0.5, 0) than at Γ.", "On 24 k-points, with the screening and the empty bands cut off at 100 eV, G₀W₀'s gap is an unconverged 9.66 eV. Extrapolating the mesh, from 12 and 24 points, changes that by −0.01 eV. Extrapolating the basis, by runs with harder PAW files and cutoffs of up to 260 eV on a coarser mesh, and by a remainder that is fitted to higher cutoffs in small cells, changes it by +0.46 eV. The numerical error is about ±0.08 eV, mostly from the basis.", "Leaving out phonons usually makes so wide a gap wider than the real one, but G₀W₀ itself can fall short here, and the two errors then partly cancel: against measured gaps with the phonons' narrowing removed, G₀W₀ from r²SCAN was 0.3 eV too narrow in MgO and 0.9 in LiF."]}, "run_times": {"this_property": ["G₀W₀@r²SCAN quasiparticle energies with their ground state, 4 runs (20 atoms): from 13 s (12 k-points, 677 bands, 100 eV screening cutoff) to 52 s (4 k-points, 2,635 bands, 260 eV screening cutoff) on 16 vCPUs (AMD EPYC), summing to 1.9 min.", "G₀W₀@r²SCAN quasiparticle energies with their ground state, 2 runs (20 atoms, 4 k-points): 32 s (677 bands, 100 eV screening cutoff) and 56 s (724 bands, 105 eV screening cutoff) on 4 vCPUs (Intel Xeon).", "r²SCAN single point with band energies (20 atoms, 40 k-points, bands at 14 k-points): 6 s on 16 vCPUs (AMD EPYC).", "Together these used 38 vCPU-minutes."]}}